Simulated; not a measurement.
{"formula": "Gd3Cu3Sb4", "space_group": "I-43d", "property": "orbital make-up of the electronic states", "method": {"name": "r²SCAN, with Löwdin's projections of the states", "program": "our DFT code", "known_error": "In our tests on 61 crystals, our DFT code and VASP agreed within 0.05 eV on a centre and 1 point on a share nine times in ten, but another choice of orbitals often changes a share by 10 to 60% of itself, and typically moves a centre by 0.1 eV, or by 0.3 for an early metal's d and 0.7 for a metal's p."}, "notes": ["Our DFT code projects the states on free atoms' orbitals, made orthogonal by Löwdin's method, and our own script averages over energy, so counts and shares are approximate.", "A shell's centre is the mean energy of the middle 80% of its filled states, over all its element's atoms, and its marks are the means around their 10% and 90% points. Its count includes its share of the bonds, so a formally empty shell has one too.", "r²SCAN puts Gd's filled 4f states about 3 eV too high, and its empty ones too low.", "Energies are from the valence-band top, and states are counted down to −12 eV, or −17 for Gd 5d, Sb 5s and Sb 5p. A shell may have gaps between its marks, so its centre is a mean and needn't be a level. Weight in a distant band can pull a mark far out, and the centre too.", "The shares of the highest filled and the lowest empty state are means over any states that are degenerate with them. Those within 0.3 eV can differ, since a flatter band nearby can outweigh that state.", "The rest of the states lies in shells that aren't named, such as most elements' outer s, or in no orbital, as between the atoms. Most metals' empty p shells aren't projected on, so their neighbours' counts and shares take in part of that weight.", "The d shell of Gd is wide enough to take in part of the neighbours' states, so its weight in the filled states can be too high.", "These states are calculated without spin–orbit coupling, which would split Gd 4f and Sb 5p.", "The remaining notes are on the crystal's structure and ground state.", "r²SCAN can choose the wrong magnetic order, or give one to a crystal that really has none."], "caution": "The crystal's structure or ground state is in some doubt; see the notes after the results.", "values": {"filled_shells": {"Gd 5d": {"electrons_per_atom": 2.2, "centre_eV": -2.88, "lower_mark_eV": null, "upper_mark_eV": -0.8}, "Gd 4f": {"electrons_per_atom": 7.1, "centre_eV": -5.65, "lower_mark_eV": -5.7, "upper_mark_eV": -5.6}, "Cu 3d": {"electrons_per_atom": 9.7, "centre_eV": -3.57, "lower_mark_eV": -4.3, "upper_mark_eV": -2.6}, "Sb 5s": {"electrons_per_atom": 1.6, "centre_eV": -9.57, "lower_mark_eV": -10.6, "upper_mark_eV": -5.2}, "Sb 5p": {"electrons_per_atom": 3.8, "centre_eV": -2.86, "lower_mark_eV": -5.3, "upper_mark_eV": -0.8}}, "shares_within_0.3_eV_of_the_valence_band_top_percent": {"Sb 5p": 60, "Gd 5d": 23, "Cu 3d": 6, "Gd 4f": 5, "Sb 5s": 1, "the rest": 6}, "shares_within_0.3_eV_of_the_conduction_band_bottom_percent": {"Gd 5d": 58, "Sb 5p": 17, "Cu 3d": 8, "Gd 4f": 5, "Sb 5s": 1, "the rest": 12}, "shares_of_the_highest_filled_state_percent": {"Sb 5p": 58, "Gd 5d": 31, "Cu 3d": 5, "Gd 4f": 1, "the rest": 5}, "shares_of_the_lowest_empty_state_percent": {"Gd 5d": 60, "Sb 5p": 16, "Cu 3d": 10, "Gd 4f": 2, "the rest": 12}, "other_spins_edge_below_the_valence_band_top_eV": 0.04, "other_spins_edge_above_the_conduction_band_bottom_eV": 0.08, "top_and_bottom_have_opposite_spins": false}, "structure": {"cell": {"a": 9.616}, "sites": [["Gd", "12a", 0.375, 0, 0.25], ["Cu", "12b", 0.875, 0, 0.25], ["Sb", "16c", 0.0784, 0.0784, 0.0784]], "relaxed_in": "r²SCAN", "starting_structure": "a calculated one from the Materials Project"}, "ground_state": {"method": "r²SCAN", "program": "our DFT code", "energy_above_hull_meV_per_atom": 0, "magnetic_order": "ferrimagnetic", "kind_of_order_is_decided_in_this_method": false}, "notes_on_the_results": {"notes": ["Part of Gd 5d lies far down, among the s bands, which pull its lower mark down to −8.1 eV, so that isn't given as a value.", "The remaining notes are on the crystal's structure and ground state.", "The magnetic order is undecided, since the lowest states are too close to rank with confidence.", "The ground state's band edges weren't searched for again with spin–orbit coupling, so its gap with that may be too wide.", "In r²SCAN, a gap as narrow as this crystal's is often half the real one, or less."]}, "run_times": {"this_property": ["Our DFT code, r²SCAN single point with density of states (20 atoms, 5×5×5 k-mesh, 8×8×8 k-mesh for the density of states, spin-polarised): 4.6 min on 16 vCPUs (AMD EPYC)."]}}